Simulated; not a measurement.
{"formula": "LaZn2Al6", "space_group": "P4/mmm", "property": "relaxed structure and formation energy", "method": {"name": "r²SCAN", "program": "dft", "known_error": "On alloys and other crystals with few anions or none in our tests, it missed measured formation enthalpies by 0.05 eV per atom and volumes by 1.5% on average. Its competing phases and elements may have used any of our builds. Put on one zero, their energies agreed within 0.13 meV per atom in nine of ten, but about one magnetic run in fifty ended in another state."}, "notes": ["A learned potential took the relaxation's first steps, and DFT finished it. No distortion of lower symmetry was looked for, except any that an order of spins or orbitals brings, so the crystal may be unstable against one.", "The hull is built from a list of measured and predicted phases of these elements, in the same method. Most of those were relaxed by a learned potential and then loosely by DFT, which in a few left the potential's cell as it was.", "The states at the Fermi level are averaged over about 0.1 eV.", "A label such as Al1 counts that element's sites, in the structure's order.", "The formation energy is relative to double hcp La, hcp Zn and fcc Al.", "Our list of phases has no other structure of this formula, so none was compared."], "structure": {"cell": {"a": 4.113, "c": 9.675}, "sites": [["La", "1a", 0, 0, 0], ["Zn", "2h", 0.5, 0.5, 0.13], ["Al", "1b", 0, 0, 0.5], ["Al", "1d", 0.5, 0.5, 0.5], ["Al", "4i", 0, 0.5, 0.2951]], "relaxed_in": "r²SCAN", "before_relaxation": {"source": "a calculated one from the Alexandria database", "space_group": "P4/mmm", "cell": {"a": 4.147, "c": 9.72}, "sites": [["La", "1a", 0, 0, 0], ["Zn", "2h", 0.5, 0.5, 0.1305], ["Al", "1b", 0, 0, 0.5], ["Al", "1d", 0.5, 0.5, 0.5], ["Al", "4i", 0, 0.5, 0.2966]]}}, "values": {"formation_energy_eV_per_atom": -0.196, "energy_above_hull_meV_per_atom": 85, "cohesive_energy_eV_per_atom": 3.35, "band_gap_eV": 0.0, "states_at_fermi_level_per_eV_per_atom": 0.54, "unenhanced_sommerfeld_coefficient_mJ_per_K2_per_mol_of_atoms": 1.27, "density_g_per_cm3": 4.38, "volume_Å3_per_atom": 18.18, "magnetic_order": "none", "dimensions_of_bonding": 3, "is_polar": false, "nearest_neighbours_Å": {"Zn–Zn": 2.52, "Zn–Al": 2.6, "Al–Al": 2.86, "La–Zn": 3.17}, "neighbours": {"La": "8 Zn at 3.17 Å and 8 Al at 3.52 Å", "Zn": "1 Zn at 2.52 Å, 4 Al at 2.60 Å and 4 La at 3.17 Å", "Al1": "12 Al (8 at 2.86 and 4 at 2.91 Å) [cuboctahedron]", "Al2": "12 Al (8 at 2.86 and 4 at 2.91 Å) [cuboctahedron]", "Al3": "2 Zn at 2.60 Å, 8 Al (4 at 2.86 and 4 at 2.91 Å) and 2 La at 3.52 Å"}, "lowest_mixture_of_other_formulas": [{"formula": "LaZn2Al2", "space_group": "I4/mmm", "share_of_atoms": 0.556, "formation_energy_eV_per_atom": -0.507, "structure_is_from": "the Materials Project"}, {"formula": "Al", "share_of_atoms": 0.444}], "energy_above_that_mixture_meV_per_atom": 85}, "notes_on_the_results": {"notes": ["No lower state came from starting with parallel spins."]}, "run_times": {"relaxation_and_ground_state": ["The learned potential PET-MAD, first guess at the structure, which DFT may not use (9 atoms): 13 s on 4 vCPUs (AMD EPYC).", "r²SCAN single point, 5 runs (9 atoms): from 6 s (196 k-points, light settings) to 11 s (576 k-points) on 4 vCPUs (AMD EPYC), summing to 48 s.", "r²SCAN relaxation (9 atoms, 256 k-points, 6 steps): 11 s on 4 vCPUs (AMD EPYC).", "r²SCAN relaxation (9 atoms, 576 k-points, 5 steps): 10 s on 16 vCPUs (AMD EPYC).", "r²SCAN single point with band energies (9 atoms, 256 k-points, bands at 148 k-points): 5 s on 16 vCPUs (AMD EPYC).", "Together these used 8.8 vCPU-minutes."]}}